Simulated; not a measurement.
{"formula": "ThOS", "space_group": "P4/nmm", "property": "an insulator's quasiparticle gap, with spin–orbit coupling", "method": {"name": "G₀W₀ with spin–orbit coupling, starting from the crystal as relaxed in r²SCAN", "program": "dft", "run_in": "G₀W₀ with spin–orbit coupling", "as_run": ["G₀W₀ from r²SCAN, by the DFT code, on the structure that r²SCAN relaxed in the DFT code, with the screening's full dependence on frequency and without phonons. Each band edge is then moved as spin–orbit coupling moves it in r²SCAN. G₀W₀'s gap includes the effect of the self-energy's off-diagonal terms."], "by_quantity": ["band gap, least direct gap: G₀W₀ from r²SCAN, plus r²SCAN's shift by spin–orbit coupling"], "in_general": "One step of many-body perturbation theory corrects the band edges, usually r²SCAN's. With elements beyond Ni, each then moves as spin–orbit coupling moves it in r²SCAN. Excitons and phonons are left out. On 23 heavy-atom crystals it missed measured gaps by 0.2 eV on average and 0.9 at worst, mostly too wide. Beyond those, CsF's was 0.8 too narrow. Those tests extrapolated the basis, where this calculation takes the DFT code's correction for it, and their errors needn't hold where compact d or f levels form a band edge. None of these tests had the self-energy's off-diagonal terms. The DFT code calculates the quasiparticle levels, and r²SCAN's with and without the coupling. Our own scripts extrapolate the first in k-points, apply the DFT code's correction for the incomplete basis and the effect of its off-diagonal terms, interpolate them onto the crystal's denser bands, and add the coupling's effect.", "caveats": ["No parameter was fitted to measurement, but r²SCAN is G₀W₀'s usual start here because it came nearest to measured gaps in tests, which may have included this crystal."]}, "caution": "Some of these results are doubtful; see the notes after them.", "values": {"band_gap_by_G₀W₀_plus_r²SCAN's_shift_by_spin–orbit_coupling_in_eV": 2.33, "least_direct_gap_by_G₀W₀_plus_r²SCAN's_shift_by_spin–orbit_coupling_in_eV": 2.33, "excess_of_the_least_direct_gap_over_the_band_gap_by_G₀W₀_plus_r²SCAN's_shift_by_spin–orbit_coupling_in_eV": 0}, "structure": {"origin_choice": 2, "cell": {"a": 3.977, "c": 6.772}, "sites": [["Th", "2c", 0.25, 0.25, 0.1995], ["O", "2a", 0.75, 0.25, 0], ["S", "2c", 0.25, 0.25, 0.6393]], "relaxed_in": "r²SCAN", "starting_structure": "a measured one from the Crystallography Open Database"}, "notes_on_the_results": {"notes": ["G₀W₀ from r²SCAN, by the DFT code, on the structure that r²SCAN relaxed in the DFT code, with the screening's full dependence on frequency and without phonons. Each band edge is then moved as spin–orbit coupling moves it in r²SCAN. G₀W₀'s gap includes the effect of the self-energy's off-diagonal terms.", "Band gap in G₀W₀, with spin–orbit coupling: 2.33 eV, direct, at Γ. Without the coupling the band gap is 2.45 eV. The steps and the error that follow are of that gap.", "In r²SCAN, G₀W₀'s two edge states lie 1.55 eV apart. With bare exact exchange in place of r²SCAN's exchange and correlation they would lie 8.9 eV apart, so screening and the bands' mixing together take back 6.5 eV. The quasiparticles' weights Z are 0.79 at the top and 0.81 at the bottom.", "Convergence: 75 k-points, with the screening and the empty bands cut off at 100 eV, give an unconverged 2.33 eV between the two states that form the edges once the basis is corrected, but before the bands mix. Extrapolating the mesh, from 18 and 75 points, changes that by 0.00 eV. The DFT code's own correction for the incomplete basis, taken from two further runs on that finer mesh, one without it and one with it and with the program's own choice of bands and screening cutoff, changes it by +0.19 eV. The self-energy's off-diagonal terms, which let the bands mix, are from one more run on that mesh, with more bands, and change the gap by −0.07 eV. The numerical error is about ±0.26 eV, mostly from the basis. That error's share from the basis isn't measured for this crystal, but is taken as 40% of the correction, and at least 0.25 eV. That of the mixing is taken as 2% of the gap.", "r²SCAN can mix the empty f levels of Th with the d levels, which the off-diagonal terms can undo. The weights Z, the gaps between the same states and any remark on the bands' order are for the states before they mix. The compact f levels of Th converge very slowly with the basis in GW, so where they form a band edge, the gap rests on the DFT code's correction for that basis, and may be off by a few tenths of an eV.", "The self-energy's off-diagonal terms, which G₀W₀ usually leaves out, are included here. They change its band gap by −0.07 eV, and that figure may be off by an amount that isn't measured for this crystal. But for Th their effect is less sure, and may be overstated."], "on_the_method": {"caveats": ["r²SCAN can mix the empty f levels of Th with the d levels, which the off-diagonal terms can undo. The weights Z, the gaps between the same states and any remark on the bands' order are for the states before they mix. The compact f levels of Th converge very slowly with the basis in GW, so where they form a band edge, the gap rests on the DFT code's correction for that basis, and may be off by a few tenths of an eV.", "The self-energy's off-diagonal terms, which G₀W₀ usually leaves out, are included here. They change its band gap by −0.07 eV, and that figure may be off by an amount that isn't measured for this crystal. But for Th their effect is less sure, and may be overstated.", "The numerical error is about ±0.26 eV, mostly from the basis. That error's share from the basis isn't measured for this crystal, but is taken as 40% of the correction, and at least 0.25 eV. That of the mixing is taken as 2% of the gap."], "uncertainty_of_the_calculation": {"band gap": "0.26 eV"}}}, "run_times": {"this_calculation": ["G₀W₀@r²SCAN quasiparticle energies with their ground state, 2 runs (6 atoms, 267 bands, 100 eV screening cutoff): 10 s (18 k-points) and 58 s (75 k-points) on 4 vCPUs.", "G₀W₀@r²SCAN quasiparticle energies without the basis correction, with their ground state (6 atoms, 75 k-points, 267 bands, 100 eV screening cutoff): 22 s on 4 vCPUs (Intel Xeon).", "G₀W₀@r²SCAN quasiparticle energies with the basis correction, with their ground state (6 atoms, 75 k-points, 193 bands, 100 eV screening cutoff): 23 s on 4 vCPUs (Intel Xeon).", "G₀W₀@r²SCAN quasiparticle energies with the basis correction and off-diagonal terms, with their ground state (6 atoms, 75 k-points, 245 bands, 100 eV screening cutoff): 89 s on 16 vCPUs (Intel Xeon).", "r²SCAN single point with band energies (6 atoms, 96 k-points, bands at 15 k-points): 3 s on 4 vCPUs (AMD EPYC).", "r²SCAN+SOC single point with band energies (6 atoms, 96 k-points, with a search for the band edges over many further k-points): 4 s on 16 vCPUs (AMD EPYC).", "Together these used 33 vCPU-minutes."]}}